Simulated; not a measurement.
{"formula": "Ag4HfF10", "space_group": "I4/m", "property": "relaxed structure and formation energy", "method": {"name": "r²SCAN", "program": "dft", "known_error": "On oxides and halides in our tests, it missed measured formation enthalpies by 0.07 eV per atom and volumes by 1% on average. Its competing phases and elements may have used any of our builds. Put on one zero, their energies agreed within 0.13 meV per atom in nine of ten, but about one magnetic run in fifty ended in another state."}, "notes": ["A learned potential took the relaxation's first steps, and DFT finished it. No distortion of lower symmetry was looked for, except any that an order of spins or orbitals brings, so the crystal may be unstable against one.", "The values with spin–orbit coupling rest on a further run, with no atom moved and the spins started along c. All the others leave it out.", "The hull is built from a list of measured and predicted phases of these elements, in the same method. Most of those were relaxed by a learned potential and then loosely by DFT, which in a few left the potential's cell as it was.", "In our tests the cohesive energies of 22 transition metals missed by 0.4 eV per atom on average, and a compound carries its elements' errors in proportion.", "The states at the Fermi level are averaged over about 0.1 eV.", "A label such as F1 counts that element's sites, in the structure's order.", "The formation energy is relative to fcc Ag, hcp Hf and F₂ molecules.", "Our list of phases has no other structure of this formula, so none was compared.", "Without a U, r²SCAN can turn an insulating oxide or halide with moments into a metal.", "r²SCAN can give a metal moments that are too large, or that the real one lacks, and can choose the wrong order."], "caution": "Some of these results are doubtful; see the notes after them.", "structure": {"cell": {"a": 8.612, "c": 5.404}, "sites": [["Ag", "8h", 0.1968, 0.4114, 0], ["Hf", "2a", 0, 0, 0], ["F", "4d", 0, 0.5, 0.25], ["F", "16i", 0.1146, 0.1649, 0.2274]], "relaxed_in": "r²SCAN", "before_relaxation": {"source": "a calculated one from the Alexandria database", "space_group": "I4/m", "cell": {"a": 8.762, "c": 5.505}, "sites": [["Ag", "8h", 0.1974, 0.4122, 0], ["Hf", "2a", 0, 0, 0], ["F", "4d", 0, 0.5, 0.25], ["F", "16i", 0.1167, 0.1607, 0.2245]]}}, "values": {"formation_energy_eV_per_atom": -2.174, "energy_above_hull_meV_per_atom": 45, "cohesive_energy_eV_per_atom": 3.95, "band_gap_eV": 0.0, "states_at_fermi_level_per_eV_per_atom": 0.38, "unenhanced_sommerfeld_coefficient_mJ_per_K2_per_mol_of_atoms": 0.9, "density_g_per_cm3": 6.63, "volume_Å3_per_atom": 13.36, "magnetic_order": "ferromagnetic", "kind_of_order_is_decided_in_this_method": false, "net_moment_μB_per_formula_unit": 2.0, "formation_energy_with_spin_orbit_eV_per_atom": -2.174, "band_gap_with_spin_orbit_eV": 0.0, "states_at_fermi_level_with_spin_orbit_per_eV_per_atom": 0.38, "dimensions_of_bonding": 3, "is_polar": false, "nearest_neighbours_Å": {"Hf–F": 2.12, "Ag–F": 2.29}, "neighbours": {"Ag": "8 F at 2.29 to 2.58 Å [distorted AgF₈ cube]", "Hf": "8 F at 2.12 Å [HfF₈ cube]", "F1": "4 Ag at 2.30 Å", "F2": "1 Hf at 2.12 Å and 3 Ag (1 at 2.29, 1 at 2.55 and 1 at 2.58 Å)"}, "shortest_distances_of_other_pairs_Å": {"Ag–Ag": 3.72, "Ag–Hf": 3.83}, "lowest_mixture_of_other_formulas": [{"formula": "Ag2HfF6", "space_group": "C2/c", "share_of_atoms": 0.6, "formation_energy_eV_per_atom": -2.814, "structure_is_by_analogy": true}, {"formula": "AgF2", "space_group": "Pbca", "share_of_atoms": 0.4, "formation_energy_eV_per_atom": -1.328, "structure_is_from": "the Materials Project"}], "energy_above_that_mixture_meV_per_atom": 45}, "notes_on_the_results": {"notes": ["Through its 8 F, Ag shares edges with 9 Ag and 3 Hf. Through its 8 F, Hf shares edges with 12 Ag.", "The magnetic order is undecided, since the lowest states are too close to rank with confidence.", "Its Fermi level lies about 0.2 eV below a gap of about 2.6 eV, with 2 holes between them for every 15 atoms."]}, "run_times": {"relaxation_and_ground_state": ["The learned potential PET-MAD, first guess at the structure, which DFT may not use (15 atoms): 13 s on 4 vCPUs (AMD EPYC).", "r²SCAN single point, 4 runs (15 atoms): from 12 s (45 k-points, spin-polarised) to 19 s (160 k-points, spin-polarised, light settings) on 4 vCPUs (AMD EPYC), summing to 61 s.", "r²SCAN single point, 13 runs (spin-polarised): from 8 s (15 atoms, 192 k-points, light settings) to 97 s (60 atoms, 160 k-points) on 16 vCPUs (AMD EPYC), summing to 6.1 min.", "r²SCAN relaxation (15 atoms, 180 k-points, spin-polarised, 6 steps): 21 s on 16 vCPUs (AMD EPYC).", "r²SCAN single point with band energies, 2 runs (15 atoms, 640 k-points, spin-polarised): 23 s (bands at 18 k-points) and 35 s (bands at 191 k-points) on 16 vCPUs (AMD EPYC).", "r²SCAN single point with density of states (15 atoms, 6×6×6 k-mesh, 12×12×12 k-mesh for the density of states, spin-polarised): 18 s on 16 vCPUs (AMD EPYC).", "r²SCAN+SOC single point with density of states (15 atoms, 6×6×6 k-mesh, 12×12×12 k-mesh for the density of states): 4.3 min on 16 vCPUs (AMD EPYC).", "Together these used 3.3 vCPU-hours."]}}